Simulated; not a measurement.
{"what": "Modifying a surface, as before an etch: S replaced by F, on a monolayer of WS₂", "coverage": "8 exchanges in the cell, which is 5.7 per nm², or 1/2 for each (1×1) cell of the unreconstructed face", "series": "The coverage changes, through 2, 4, 8, 12 and 16 in the cell.", "method": "Plane-wave PAW DFT in our DFT code, with a smooth cutoff centred on 570 eV, a Γ-centred 3×3 mesh, a dipole correction, and Gaussian smearing of 0.02 eV, extrapolated to zero. Slabs and gases were relaxed in r²SCAN+rVV10. RPBE, rev-vdW-DF2 and HSE06 are single points on the r²SCAN+rVV10 structures and lattice, and of those only rev-vdW-DF2 has dispersion. The cell keeps the untreated lattice, so a modified layer can be strained. Energies have no zero-point, thermal or spin–orbit terms, and none is a barrier. Each slab's energy had a search for lower electronic states, spin-polarised ones included (a lighter one in HSE06). Each gas is the lowest of a few shapes, in each functional's own lowest spin, which needn't be the measured ground state.", "starting_surface": "W₁₆S₃₂, over 139.3 Å². The sheet has the bulk crystal's lattice, and its lowest plane of atoms is held.", "search": "Basin hopping with short anneals, on the learned potential PET-MAD-S (1.6), which has no spin, tried 12,178 structures, with the added atoms on the surface, in its bonds and beneath it. The lowest structures on like materials were also tried here, first on a learned potential. The surface's own atoms could move, but none was added or lost beyond the exchange, which fixes only the net composition. A structure didn't count if a molecule had come off, if two like added atoms had bonded, if one lay among the held atoms, or if it stood over 6 Å above the starting top. DFT calculated 16 of them and relaxed 2, with PET-MAD-S choosing the optimiser's steps. The lowest in this cell needn't be the real surface's form, nor one that it can reach.", "known_errors": "This surface's values haven't been checked against measurements. On elemental metals, r²SCAN+rVV10 overbound 14 measured adatoms by a mean 12% of their bonds (0.41 eV), and RPBE erred by 5%. Against nine measured enthalpies of reactions among main-group gases, the bare electronic energies were off by a mean 2% (0.16 eV) in r²SCAN+rVV10, 8% in RPBE, 5% in rev-vdW-DF2 and 2% in HSE06. Against four of tungsten's fluorides, which also lack spin–orbit coupling, r²SCAN+rVV10 overbound by a mean 7% (0.9 eV). Removal energies haven't been checked against measurements, and aren't etch rates. They can jump by several eV between coverages, with how well the hole heals. Of about 1,600 whose remaining atoms another calculation also reached, a fifth were over 10% lower with the rest in its lowest known form. RPBE's removal energies can be far below the others'. In one test each on Si, TiN and HfO₂, relaxing the slabs in RPBE at its own volume raised them by 1, 5 and 19% (up to 0.65 eV), which closed under a fifth of that difference. A second search, twice as hard and from another seed, ended over 0.05 eV a cell above or below the first in 3 of 78 plain overlayers, and in 33 of 76 rebuilt layers. Those 33 differed by a median 3% of the mean reaction energy (0.04 eV), and four by over 10%. On the same structures and one k-point, VASP differed from our DFT code by a mean 0.7% in both 173 reaction energies (0.01 eV) and 100 removal energies (0.03 eV). Lower structures can still have been missed. A rebuilt layer's shift of levels depends on the structure that its search ended in, which all the methods share. In 76 such layers a second search moved it by a mean 22% (0.24 eV) in r²SCAN+rVV10, and by up to 2 eV, with a change of sign. It moved 78 plain overlayers' shifts by a mean 4%, and seven of those by 0.05 to 0.5 eV.", "lowest_structure_in_r²SCAN+rVV10": "Back bonds broken in the cell, besides those of the atoms that were exchanged: 8. Added atoms that lie beneath a neighbour: 0. New bonds among the surface's own atoms: 8 W–S. Its top atoms all lie about 1.7 Å to the side of the S atoms' starting places, and its shortest W–W distance is 2.69 Å, against 3.17 at first, so this is another phase of the sheet.", "reaction_energies_eV (negative is downhill)": [{"reaction": "S(surface) + HF(g) + 1/2 H₂(g) → F(surface) + H₂S(g)", "mean_from_the_starting_surface": {"r²SCAN+rVV10": 1.9, "RPBE": 1.91, "rev-vdW-DF2": 2.13, "HSE06": 2.11}, "methods_on_its_sign": "they agree", "mean_from_4_to_8_in_the_cell": {"r²SCAN+rVV10": 1.62, "RPBE": 1.81, "rev-vdW-DF2": 1.99, "HSE06": 1.84}}, {"reaction": "S(surface) + 1/2 F₂(g) → F(surface) + 1/2 S₂(g)", "mean_from_the_starting_surface": {"r²SCAN+rVV10": -0.09, "RPBE": -0.03, "rev-vdW-DF2": 0.19, "HSE06": 0.14}, "methods_on_its_sign": "they disagree"}], "taking_off_an_atom": {"about": "The energy to take one atom of the surface into the gas, alone or with ligands from within 5 Å. PET-MAD-S ranked up to 12 unlike atoms that have enough within that reach, mostly with only their own and the nearest others, and DFT relaxed what the easiest of those left behind. That had no further search, so each value is an upper bound on its reaction's energy in this cell. A lone atom was taken from a modified site. Bonds and moves are net changes, since a like atom can drop into the hole. Only these products were tried.", "from_this_surface": [{"leaves_as": "WF₆(g)", "its_unpaired_electrons_in_r²SCAN+rVV10": 0, "energy_eV": {"r²SCAN+rVV10": 12.44, "RPBE": 7.96, "rev-vdW-DF2": 10.59, "HSE06": 11.54}, "methods_on_the_sign": "they agree", "bonds_cut": {"W–F": 17, "W–S": 5}, "its_ligands": "It had 1 of its 6 ligands, and took 5 from other atoms.", "atoms_tried": 2, "largest_move_of_the_rest_Å": 0.51, "doubts": ["Some of these results are doubtful; see the notes after them."], "notes_on_the_results": {"doubts": ["It has little or no gap in r²SCAN+rVV10, and the mesh was chosen for a slab with one."]}}, {"leaves_as": "SF₄(g)", "its_unpaired_electrons_in_r²SCAN+rVV10": 0, "energy_eV": {"r²SCAN+rVV10": 14.41, "RPBE": 10.75, "rev-vdW-DF2": 12.79, "HSE06": 13.14}, "methods_on_the_sign": "they agree", "bonds_cut": {"W–S": 3, "W–F": 12}, "its_ligands": "It had none of its 4 ligands, and took 4 from other atoms.", "atoms_tried": 1, "largest_move_of_the_rest_Å": 0.37, "doubts": ["Some of these results are doubtful; see the notes after them."], "notes_on_the_results": {"doubts": ["It has little or no gap in r²SCAN+rVV10, and the mesh was chosen for a slab with one."]}}], "from_the_starting_surface": [{"leaves_as": "S(g)", "its_unpaired_electrons_in_r²SCAN+rVV10": 2, "energy_eV": {"r²SCAN+rVV10": 6.28, "RPBE": 5.3, "rev-vdW-DF2": 6.19, "HSE06": 6.06}, "methods_on_the_sign": "they agree", "bonds_cut": {"W–S": 3}, "atoms_tried": 1, "largest_move_of_the_rest_Å": 0.06}]}, "the_modified_layer": {"about": "All in r²SCAN+rVV10, as means over each group. For the surface's own atoms, two numbers are the values before and after the modification. Bonds are judged by distance. A back bond joins two of the starting surface's atoms, other than H and terminal groups, and counts as broken once it's 25% longer or another atom has gone into it. ICOHP (more negative for a stronger covalent bond, and not a bond energy) and the bond order ICOBI come from our DFT code's own, still provisional projection, and compare only between bonds of the same elements. Bader's charges are left out where their basins are in doubt. Löwdin's depend on the projection, and show only trends.", "added_atoms": [{"atoms": "8 F, bonded to 3 W", "height_over_those_Å": 0.99, "Bader_charge_e": -0.76, "Löwdin_charge_e": -0.49, "F–W": {"length_Å": 2.252, "range_Å": [2.21, 2.33], "ICOHP_eV": -2.1, "ICOBI": 0.21}}], "lowest_and_highest_added_atom_over_the_starting_top_Å": [-0.62, -0.5], "mean_distance_to_the_nearest_like_added_atom_Å": {"F": 3.17}, "the_surface's_atoms": [{"atoms": "8 W, bonded to 1 F of the added atoms", "rise_Å": 0.03, "Bader_charge_e": [1.46, 1.49], "change_of_Löwdin_charge_e": 0.13, "back_bonds_an_atom": {"before": 6.0, "kept": 5.0, "lost_in_the_exchange": 1.0}, "kept_back_bonds": {"to": "S", "length_Å": [2.407, 2.418], "ICOHP_eV": [-3.75, -3.71], "ICOBI": [0.654, 0.651]}}, {"atoms": "8 W, bonded to 2 F of the added atoms", "rise_Å": 0.0, "Bader_charge_e": [1.46, 1.52], "change_of_Löwdin_charge_e": 0.24, "back_bonds_an_atom": {"before": 6.0, "kept": 3.0, "broken": 1.0, "lost_in_the_exchange": 2.0, "new": {"S": 1.0}}, "kept_back_bonds": {"to": "S", "length_Å": [2.407, 2.425], "ICOHP_eV": [-3.75, -3.79], "ICOBI": [0.654, 0.674]}}], "broken_back_bonds_in_the_cell": 8}, "levels_eV": {"about": "The edges are the highest filled and lowest empty levels on the mesh, from the vacuum over the top face.", "edges": {"r²SCAN+rVV10": {"before": {"whole_slab": [-5.95, -3.98]}, "after": {"whole_slab": [-5.57, -5.05]}}, "HSE06": {"before": {"whole_slab": [-6.12, -3.79]}, "after": {"whole_slab": [-5.73, -4.9]}}}, "rise_of_the_vacuum_level_over_the_held_atoms'_potential": {"r²SCAN+rVV10": -0.28, "RPBE": -0.25, "rev-vdW-DF2": -0.26, "HSE06": -0.29}}, "other_structures": {"others_that_r²SCAN+rVV10_relaxed_to_within_0.01_to_0.2_eV_a_cell": 0, "some_with_other_sites_or_bonds (which needn't be the next lowest)": [{"r²SCAN+rVV10_energy_above_this_one_eV_a_cell": 3.31, "added_atoms": "4 F bonded to 2 W; 4 F bonded to 3 W. Broken bonds of the surface's own: 0."}]}, "structure": {"about": "Relaxed in r²SCAN+rVV10, in Cartesian Å, and without its 0 deepest atoms.", "cell": [[12.682, 0.0, 0.0], [-6.341, 10.983, 0.0], [0.0, 0.0, 23.0]], "added": ["F -3.13 5.51 4.63", "F 6.38 0.02 4.63", "F 3.21 5.51 4.63", "F 0.04 0.02 4.63", "F 1.66 8.29 4.52", "F -4.68 8.29 4.51", "F 4.83 2.79 4.51", "F -1.51 2.79 4.51"], "others": ["S 8.08 2.83 5.32", "S 4.91 8.32 5.32", "S -1.43 8.32 5.32", "S 1.74 2.83 5.32", "S 6.50 5.58 5.32", "S 9.67 0.09 5.32", "S 0.15 5.58 5.32", "S 3.32 0.09 5.31", "W 7.74 4.46 3.61", "W 4.57 9.95 3.61", "W -1.77 9.95 3.60", "W 1.40 4.46 3.60", "W -0.17 7.22 3.59", "W 9.34 1.73 3.59", "W 6.17 7.22 3.59", "W 2.99 1.73 3.58", "W 3.48 7.44 3.57", "W 6.65 1.95 3.57", "W -2.86 7.44 3.57", "W 1.85 10.28 3.57", "W 5.02 4.79 3.57", "W -1.33 4.79 3.57", "W -4.50 10.28 3.57", "W 0.31 1.95 3.57", "S 7.93 0.92 2.01", "S 7.93 6.41 2.01", "S 9.51 3.66 2.01", "S 6.34 3.66 2.01", "S 4.76 6.41 2.01", "S -1.58 6.41 2.01", "S 3.17 9.15 2.01", "S 0.00 9.15 2.01", "S 1.59 6.41 2.01", "S -3.17 9.15 2.01", "S 11.10 0.92 2.01", "S 6.34 9.15 2.01", "S 0.00 3.66 2.01", "S 3.17 3.66 2.01", "S 4.76 0.92 2.01", "S 1.59 0.92 2.00"]}, "beyond_DFT": {"method": "The RPA is exact exchange and the random-phase approximation's correlation on PBEsol's orbitals, in our DFT code, as single points without spin on the r²SCAN+rVV10 structures, and rSE adds renormalised single excitations. The slabs have one shifted k-point, or 2×2 where that needed a large correction, and 10 Å or more of vacuum, and the response a cutoff of 200 eV, with our DFT code's own corrections for the mesh and that cutoff. A 2×2 mesh moved three such energies by at most 2%, and six with large corrections by 1 to 22% (about 0.02 eV at most). 400 eV moved three on Si(100) by about 1%. These values haven't been checked against measurements.", "k_mesh": "2×2", "reaction": "S(surface) + HF(g) + 1/2 H₂(g) → F(surface) + H₂S(g)", "mean_from_the_starting_surface_eV": {"RPA": 2.24, "RPA+rSE": 1.71}}, "run_times": ["r²SCAN+rVV10 relaxation of the starting surface in our DFT code, with other functionals' single points (48 atoms): 1,010 s on 16 vCPUs (AMD EPYC 9755).", "r²SCAN+rVV10 relaxations of a gas in our DFT code, with other functionals' single points, 8 runs (1 to 7 atoms): 29 to 1,851 s each on 8 vCPUs (AMD EPYC).", "relaxations with the treatment undone, on the learned potential PET-MAD-S (1.6): 60 s on 16 vCPUs (AMD EPYC 9755).", "r²SCAN+rVV10 relaxations of the surfaces that products leave behind, in our DFT code, with other functionals' single points, 2 runs (43 to 47 atoms): 1,300 to 22,602 s each on 16 vCPUs (AMD EPYC 9755, Intel Xeon 6975P-C).", "HSE06 single points in our DFT code, from r²SCAN+rVV10's states, 2 runs (43 to 47 atoms): 56 to 124 s each on one H100.", "basin hopping on the learned potential PET-MAD-S (1.6), 2 runs (48 atoms): 2,972 to 3,114 s each on 16 vCPUs (AMD EPYC 9755).", "r²SCAN+rVV10 relaxations of a coverage's candidates in our DFT code, with other functionals' single points (48 atoms): 3,857 s on 16 vCPUs (AMD EPYC 9755).", "relaxations with a learned potential, and not DFT (48 atoms): 1 s on one shared H100.", "the RPA on PBEsol's orbitals, in our DFT code, 6 runs (2 to 48 atoms): 11 to 111 s each on one H100.", "the RPA on PBEsol's orbitals, in our DFT code (2 atoms): 10 s on one H200."]}